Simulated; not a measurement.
{"material": "amorphous Al₀.₉Ge₀.₁O₁.₅₅ on SiGe₃", "family": "amorphous insulators on silicon, germanium and other cubic channels", "design": {"channel": "SiGe3", "host": "Al", "guest": "Ge", "share": 0.1, "nitrogen": 0}, "what": "one cell of amorphous Al₀.₉Ge₀.₁O₁.₅₅", "formula": "Al44Ge5O76", "method": "Quenched from the melt with the learned potential PET-MAD, which also gave the vibrations, and relaxed with its cell in r²SCAN (our DFT code). The gap with vibrations is from one snapshot, so its difference from the gap at rest is noisy. A gap is at Γ. It passes over one filled level for every 20 anions, and up to as many empty ones that are spread over fewer than ten atoms. Our DFT code is version 0.2.0, and VASP is version 6.6.1, in our patched build r10. PET-MAD gives forces in two ways, as the gradient of its energy and by a quicker direct prediction, which needn't agree with it. This cell was quenched with the gradient, and the glasses in the method's own check against measurements with the direct forces. The optical permittivity is from r²SCAN in VASP.", "check_against_measurements": {"summary": "This method failed its check, against internal photoemission from one group on 12 channels and photoemission from seven groups on silicon. Between channels, a change in the insulator's conduction edge over the channel's valence edge was 0.68 eV off (root mean square), where 0.5 was allowed and predicting no change gives 0.70. A change of insulator was 0.69 eV off for electrons, against 0.64, and 0.87 for holes, against 0.92. Without silica, both were about twice as far off as predicting no change. Against internal photoemission, the conduction edges of insulators other than silica lay 0.5 eV too low on silicon, on average, and 0.5 eV too high on germanium. Barriers for holes were 0.7 eV too high on average, and Al₂O₃'s and HfO₂'s on silicon 0.9 to 2.3 eV too high. Nine of the alloy channels weren't compared, SiGe among them. The channel's gap, which the barrier for electrons subtracts, is unchecked, as are the density, the permittivity and the bonds.", "properties": {}}, "caveats": ["By our own rule, a cell is partly crystallised if its cations' strongest Bragg peak is over half a perfect crystal's. Glassy ones have 0.15 to 0.4 of it, and some lie between.", "The hybrid's gaps of these glasses can miss those of real films by about 2 eV either way. Silica's is 9.9 eV against a measured 8.9 (Afanas'ev and Stesmans, 2000)."], "quench_ps": 13.8, "partly_crystallised": false, "density_g_cm3": 2.985, "optical_permittivity_zz": 2.605, "gap_ev": {"r2scan": 3.584, "hse06": 4.742, "dielectric_dependent_pbe0": 6.864, "dielectric_dependent_pbe0_with_vibrations": 6.641}, "cations": {"Al": {"anions_around": 4.523, "median_bond_angstrom": 1.811}, "Ge": {"anions_around": 4.4, "median_bond_angstrom": 1.782}}, "largest_force_left_ev_angstrom": 0.029, "structure_from_learned_potential": {"lattice_angstrom": [[11.606, 0.0, 0.0], [0.0, 11.606, 0.0], [0.0, 0.0, 11.606]], "sites_fractional": [["O", 0.0914, 0.6667, 0.2873], ["O", 0.3249, 0.9294, 0.9621], ["Ge", 0.9469, 0.7188, 0.312], ["O", 0.947, 0.1512, 0.918], ["Al", 0.9373, 0.3012, 0.9392], ["O", 0.8713, 0.6134, 0.3855], ["O", 0.2111, 0.8234, 0.1557], ["Al", 0.4761, 0.9653, 0.9408], ["Al", 0.2043, 0.6822, 0.39], ["O", 0.6609, 0.4134, 0.7528], ["O", 0.2737, 0.5859, 0.6709], ["O", 0.0097, 0.6202, 0.8181], ["Al", 0.7991, 0.3969, 0.6925], ["Al", 0.517, 0.4987, 0.4347], ["O", 0.9677, 0.9371, 0.8178], ["Al", 0.4793, 0.7112, 0.8234], ["O", 0.5964, 0.9575, 0.0524], ["Ge", 0.6724, 0.9561, 0.4141], ["O", 0.4955, 0.6453, 0.136], ["Al", 0.8791, 0.2564, 0.1824], ["O", 0.3651, 0.1798, 0.6885], ["O", 0.1322, 0.8295, 0.9451], ["O", 0.6911, 0.9316, 0.2671], ["Al", 0.3274, 0.1199, 0.2763], ["O", 0.4966, 0.5462, 0.5787], ["O", 0.6913, 0.7222, 0.0755], ["Al", 0.7766, 0.8079, 0.6159], ["O", 0.7826, 0.0996, 0.6587], ["O", 0.6727, 0.4849, 0.4252], ["O", 0.2019, 0.0165, 0.789], ["O", 0.0505, 0.3947, 0.9668], ["Al", 0.3961, 0.4928, 0.6824], ["Al", 0.8301, 0.9166, 0.8831], ["O", 0.2968, 0.3905, 0.5958], ["O", 0.8285, 0.3232, 0.0435], ["O", 0.0545, 0.505, 0.6041], ["Al", 0.9674, 0.601, 0.6715], ["Al", 0.1718, 0.6781, 0.1541], ["O", 0.7142, 0.5007, 0.1802], ["O", 0.0115, 0.1398, 0.7222], ["Al", 0.0303, 0.8284, 0.5377], ["O", 0.1558, 0.7375, 0.5239], ["Al", 0.4531, 0.8739, 0.6747], ["O", 0.978, 0.8347, 0.3979], ["O", 0.3534, 0.2206, 0.3937], ["O", 0.3649, 0.9956, 0.3543], ["Al", 0.3942, 0.2276, 0.0333], ["O", 0.8509, 0.3405, 0.2965], ["Al", 0.024, 0.7852, 0.8435], ["O", 0.1256, 0.6059, 0.0388], ["Al", 0.1946, 0.497, 0.5705], ["O", 0.6747, 0.1051, 0.4412], ["Al", 0.4274, 0.6944, 0.2641], ["Al", 0.2753, 0.4725, 0.2929], ["O", 0.5076, 0.7985, 0.9412], ["O", 0.7398, 0.3043, 0.582], ["O", 0.9347, 0.1705, 0.4921], ["O", 0.1428, 0.7951, 0.7356], ["O", 0.9245, 0.7483, 0.6272], ["O", 0.5048, 0.6487, 0.3891], ["O", 0.2279, 0.535, 0.4268], ["Al", 0.7758, 0.4601, 0.0464], ["Al", 0.8423, 0.7139, 0.0477], ["O", 0.5893, 0.1833, 0.7356], ["O", 0.5042, 0.3136, 0.5224], ["O", 0.6947, 0.696, 0.5464], ["Al", 0.0643, 0.0506, 0.851], ["Al", 0.7179, 0.4038, 0.3018], ["O", 0.8773, 0.7713, 0.9128], ["O", 0.87, 0.3127, 0.7971], ["O", 0.3134, 0.7899, 0.3592], ["Al", 0.2529, 0.7333, 0.6485], ["Ge", 0.592, 0.3129, 0.6459], ["O", 0.1898, 0.1601, 0.5626], ["Al", 0.3485, 0.2576, 0.5482], ["Al", 0.3882, 0.8916, 0.4613], ["Al", 0.7738, 0.5797, 0.4917], ["O", 0.293, 0.6153, 0.2342], ["O", 0.4784, 0.3233, 0.9423], ["O", 0.7421, 0.8876, 0.7462], ["O", 0.6118, 0.3046, 0.2828], ["Ge", 0.6668, 0.034, 0.7458], ["O", 0.911, 0.7514, 0.1727], ["O", 0.4443, 0.1177, 0.9322], ["Al", 0.2656, 0.0693, 0.6624], ["Al", 0.9479, 0.0763, 0.0607], ["O", 0.0849, 0.0304, 0.0094], ["Al", 0.1407, 0.3176, 0.0855], ["Al", 0.4702, 0.2896, 0.3088], ["O", 0.3872, 0.767, 0.5621], ["O", 0.5456, 0.8841, 0.4777], ["O", 0.4208, 0.434, 0.3313], ["Al", 0.5547, 0.8042, 0.0876], ["O", 0.6444, 0.4996, 0.9744], ["O", 0.2504, 0.2531, 0.0107], ["O", 0.8283, 0.1157, 0.1608], ["O", 0.4618, 0.5616, 0.8208], ["O", 0.353, 0.796, 0.7724], ["O", 0.0743, 0.9665, 0.5702], ["O", 0.2598, 0.0286, 0.1735], ["O", 0.0155, 0.2243, 0.1195], ["Al", 0.5477, 0.4393, 0.8667], ["Al", 0.025, 0.547, 0.9532], ["Al", 0.621, 0.5875, 0.0997], ["O", 0.8435, 0.954, 0.0358], ["Al", 0.4532, 0.218, 0.8131], ["O", 0.7796, 0.9103, 0.5079], ["O", 0.7567, 0.0663, 0.8646], ["O", 0.4653, 0.3635, 0.74], ["O", 0.8801, 0.5628, 0.013], ["O", 0.3555, 0.9675, 0.5966], ["O", 0.1939, 0.3845, 0.2086], ["O", 0.5259, 0.9727, 0.7757], ["Al", 0.8663, 0.1525, 0.78], ["Al", 0.7864, 0.1662, 0.5191], ["O", 0.8349, 0.5278, 0.6295], ["O", 0.4513, 0.8364, 0.1986], ["Al", 0.3171, 0.8977, 0.2403], ["Al", 0.2376, 0.8704, 0.844], ["Al", 0.7281, 0.9957, 0.134], ["Al", 0.5353, 0.6995, 0.5446], ["Ge", 0.0439, 0.1116, 0.5731], ["Al", 0.197, 0.9369, 0.0525], ["O", 0.5511, 0.7557, 0.696], ["O", 0.4163, 0.2092, 0.1858]]}, "structure_after_r2scan": {"lattice_angstrom": [[11.51, -0.265, -0.006], [-0.265, 11.833, 0.017], [-0.006, 0.017, 11.303]], "sites_fractional": [["O", 0.0896, 0.6629, 0.2868], ["O", 0.3219, 0.928, 0.9625], ["Ge", 0.9545, 0.7287, 0.3168], ["O", 0.9514, 0.1561, 0.9155], ["Al", 0.9385, 0.3031, 0.9381], ["O", 0.8702, 0.6259, 0.3899], ["O", 0.2105, 0.8207, 0.1545], ["Al", 0.4741, 0.9652, 0.9432], ["Al", 0.2061, 0.6742, 0.39], ["O", 0.6639, 0.4089, 0.7511], ["O", 0.2704, 0.5794, 0.6789], ["O", 0.0093, 0.6277, 0.8172], ["Al", 0.8026, 0.397, 0.6871], ["Al", 0.5141, 0.4953, 0.4396], ["O", 0.9655, 0.9415, 0.8113], ["Al", 0.4697, 0.7027, 0.8329], ["O", 0.5973, 0.9574, 0.05], ["Ge", 0.6749, 0.9554, 0.4135], ["O", 0.4995, 0.6427, 0.1413], ["Al", 0.8758, 0.2599, 0.1837], ["O", 0.3619, 0.1724, 0.6828], ["O", 0.1226, 0.832, 0.9404], ["O", 0.6914, 0.9255, 0.2639], ["Al", 0.3314, 0.1122, 0.2791], ["O", 0.4924, 0.5444, 0.5855], ["O", 0.695, 0.7236, 0.0769], ["Al", 0.7803, 0.8133, 0.6142], ["O", 0.782, 0.105, 0.6507], ["O", 0.6704, 0.4884, 0.4282], ["O", 0.2012, 0.0172, 0.7894], ["O", 0.0529, 0.4006, 0.9628], ["Al", 0.3907, 0.4859, 0.6897], ["Al", 0.827, 0.9199, 0.8799], ["O", 0.2883, 0.3864, 0.6014], ["O", 0.8292, 0.3302, 0.0436], ["O", 0.0464, 0.4978, 0.6132], ["Al", 0.9661, 0.6034, 0.6691], ["Al", 0.174, 0.6771, 0.1531], ["O", 0.72, 0.5052, 0.1846], ["O", 0.0133, 0.1402, 0.715], ["Al", 0.0506, 0.8294, 0.5554], ["O", 0.1555, 0.7227, 0.5268], ["Al", 0.453, 0.8669, 0.6801], ["O", 0.9985, 0.8381, 0.4081], ["O", 0.3503, 0.2158, 0.3943], ["O", 0.3751, 0.9921, 0.355], ["Al", 0.3923, 0.2245, 0.0317], ["O", 0.8477, 0.3392, 0.3032], ["Al", 0.0135, 0.7905, 0.8339], ["O", 0.1418, 0.6059, 0.0304], ["Al", 0.1876, 0.4902, 0.5766], ["O", 0.6757, 0.1025, 0.4318], ["Al", 0.4299, 0.6943, 0.2679], ["Al", 0.2744, 0.473, 0.2935], ["O", 0.5009, 0.7963, 0.946], ["O", 0.7415, 0.3055, 0.5729], ["O", 0.9376, 0.1653, 0.4777], ["O", 0.1371, 0.8037, 0.7206], ["O", 0.9264, 0.7528, 0.6354], ["O", 0.5038, 0.646, 0.3946], ["O", 0.2237, 0.5295, 0.4298], ["Al", 0.7799, 0.4647, 0.0478], ["Al", 0.8464, 0.7185, 0.048], ["O", 0.587, 0.1815, 0.7281], ["O", 0.5004, 0.3238, 0.5157], ["O", 0.6926, 0.7, 0.5512], ["Al", 0.0652, 0.0538, 0.8497], ["Al", 0.7184, 0.4064, 0.3062], ["O", 0.8698, 0.776, 0.9072], ["O", 0.8732, 0.3121, 0.7914], ["O", 0.3136, 0.7887, 0.3618], ["Al", 0.2536, 0.724, 0.6527], ["Ge", 0.5911, 0.3125, 0.6408], ["O", 0.1916, 0.1645, 0.5542], ["Al", 0.3351, 0.2561, 0.5491], ["Al", 0.3917, 0.8877, 0.4638], ["Al", 0.7686, 0.588, 0.4944], ["O", 0.2919, 0.6166, 0.2391], ["O", 0.484, 0.3174, 0.9439], ["O", 0.738, 0.8942, 0.7413], ["O", 0.6088, 0.3092, 0.2818], ["Ge", 0.6654, 0.0372, 0.7406], ["O", 0.9192, 0.7626, 0.1735], ["O", 0.4422, 0.1149, 0.9329], ["Al", 0.2579, 0.059, 0.6506], ["Al", 0.949, 0.0825, 0.0619], ["O", 0.0834, 0.0315, 0.0121], ["Al", 0.1425, 0.3212, 0.0796], ["Al", 0.4663, 0.2917, 0.3111], ["O", 0.3877, 0.7616, 0.5652], ["O", 0.5486, 0.8861, 0.4864], ["O", 0.4175, 0.433, 0.3298], ["Al", 0.5597, 0.8027, 0.0892], ["O", 0.648, 0.5013, 0.9752], ["O", 0.2493, 0.2541, 0.0056], ["O", 0.825, 0.1198, 0.1599], ["O", 0.4584, 0.5534, 0.8289], ["O", 0.3444, 0.7871, 0.779], ["O", 0.0959, 0.9742, 0.5702], ["O", 0.2594, 0.0218, 0.1764], ["O", 0.013, 0.2303, 0.1177], ["Al", 0.5494, 0.4357, 0.8674], ["Al", 0.0305, 0.5507, 0.9511], ["Al", 0.6247, 0.5881, 0.1034], ["O", 0.8443, 0.9586, 0.0346], ["Al", 0.4521, 0.2125, 0.8097], ["O", 0.7878, 0.9111, 0.5009], ["O", 0.7573, 0.0695, 0.862], ["O", 0.4642, 0.3588, 0.7386], ["O", 0.8873, 0.5702, 0.0168], ["O", 0.3518, 0.9562, 0.601], ["O", 0.1911, 0.389, 0.2051], ["O", 0.5248, 0.9708, 0.7778], ["Al", 0.8688, 0.1554, 0.7751], ["Al", 0.7876, 0.1722, 0.5079], ["O", 0.8303, 0.5328, 0.63], ["O", 0.454, 0.8326, 0.1996], ["Al", 0.3208, 0.8941, 0.2395], ["Al", 0.2336, 0.8735, 0.8406], ["Al", 0.7285, 0.9974, 0.132], ["Al", 0.5321, 0.6942, 0.5529], ["Ge", 0.0448, 0.1114, 0.5637], ["Al", 0.1906, 0.9349, 0.0532], ["O", 0.5457, 0.7505, 0.7059], ["O", 0.4151, 0.2067, 0.1858]]}, "run_times": ["r²SCAN and HSE06 on the channel's crystal in our DFT code (8 atoms): 227 s on 16 vCPUs (AMD EPYC).", "melt and quench of the insulator on the channel with PET-MAD, 10 runs (252 atoms): 618 to 1,650 s each on 16 vCPUs (AMD EPYC, Intel Xeon).", "r²SCAN relaxation of the stack in our DFT code, 10 runs (252 atoms): 193 to 648 s each on 16 vCPUs (AMD EPYC, Intel Xeon).", "melt, quench and vibrations of the glass with PET-MAD, on its energy's gradient, 6 runs (125 atoms): 3,855 to 4,158 s each on 4 vCPUs (AMD EPYC).", "r²SCAN relaxation of the glass in our DFT code, 6 runs (125 atoms): 83 to 126 s each on 16 vCPUs (AMD EPYC).", "levels of the glass in our DFT code, once with HSE06 and twice with dielectric-dependent PBE0, 6 runs (125 atoms): 163 to 224 s each on 16 vCPUs (AMD EPYC)."]}